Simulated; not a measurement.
{"formula": "NbSe2IBr", "space_group": "P-1", "property": "effective masses", "method": {"name": "r²SCAN+rVV10 without spin–orbit coupling or phonons, as the bare bands' conductivity masses, averaged over each edge's carriers at 300 K", "program": "The DFT code and BoltzTraP2 26.3.1", "known_error": "In our tests against HSE06 with spin–orbit coupling, r²SCAN's mean masses were 8% off for the electrons of 12 semiconductors and 13% off for the holes of nine, which were mostly too light."}, "notes": ["A carrier's mass is the harmonic mean over directions.", "The distance to the next band is the least at one k-point, among the states within 0.1 eV of the edge.", "Spin–orbit coupling on its heavy atoms can change the masses markedly.", "Coordinates of k are in the reciprocal axes of the conventional cell.", "The remaining notes are on the crystal's structure and ground state.", "The gap in r²SCAN+rVV10 is typically 20 to 30% too narrow, by our tests."], "values": {"electron_mass_mₑ": 1.3, "electron_masses_by_direction_mₑ": {"at 7° from [110]": 0.67, "at 5° from [1−10]": 1.6, "at 7° from the normal to the ab plane": 4.8}, "electron_mass_within_layers_mₑ": 0.95, "electron_density_of_states_mass_mₑ": 2.2, "effective_density_of_conduction_states_at_300_K_per_cm3": 8.1e+19, "conduction_bottom_at": "near k = (0.48, −0.53, 0.37)", "distance_to_the_next_conduction_band_eV": 0.54, "hole_mass_mₑ": 1.9, "hole_masses_by_direction_mₑ": {"at 7° from c": 0.97, "at 28° from [1−10]": 2.4, "at 8° from the normal to the bc plane": 5.9}, "hole_mass_within_layers_mₑ": 2.6, "hole_density_of_states_mass_mₑ": 3.2, "effective_density_of_valence_states_at_300_K_per_cm3": 1.5e+20, "valence_top_at": "near k = (0.32, −0.4, 0.51)", "distance_to_the_next_valence_band_eV": 0.69}, "structure": {"cell": {"a": 6.782, "b": 6.975, "c": 7.712, "alpha": 112.53, "beta": 92.79, "gamma": 119.45}, "sites": [["Nb", "2i", 0.1291, 0.3825, -0.0009], ["Se", "2i", 0.0989, 0.6751, 0.3221], ["Se", "2i", 0.2388, 0.7099, 0.8715], ["I", "2i", 0.201, 0.1683, 0.247], ["Br", "2i", 0.4023, 0.2623, 0.7789]], "relaxed_in": "r²SCAN+rVV10", "starting_structure": "a calculated one, made by putting other elements into a structure from the Materials Project or the Crystallography Open Database and relaxing it with the learned potential PET-OMat"}, "ground_state": {"method": "r²SCAN+rVV10", "program": "dft", "energy_above_hull_meV_per_atom": 1, "magnetic_order": "none"}, "run_times": {"this_property": ["r²SCAN+rVV10 single point with band energies, 5 runs (10 atoms, 48 k-points): from 14 s (bands at 92 k-points) to 31 s (bands at 320 k-points) on 16 vCPUs (Intel Xeon), summing to 1.8 min.", "r²SCAN+rVV10 single point with band energies (10 atoms, 48 k-points, bands at 2 k-points): 26 s on 4 vCPUs (Intel Xeon).", "BoltzTraP2, band interpolation and Boltzmann transport (10 atoms, 3 bands, 576 irreducible k-points): 8 s on 4 vCPUs (AMD EPYC).", "Together these used 31 vCPU-minutes."]}}